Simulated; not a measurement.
{"formula": "RhIr2O6", "space_group": "P321", "property": "orbital make-up of the electronic states", "method": {"name": "r²SCAN, with Löwdin's projections of the states", "program": "our DFT code", "known_error": "In our tests on 61 crystals, our DFT code and VASP agreed within 0.05 eV on a centre and 1 point on a share nine times in ten, but another choice of orbitals often changes a share by 10 to 60% of itself, and typically moves a centre by 0.1 eV, or by 0.3 for an early metal's d and 0.7 for a metal's p."}, "notes": ["Our DFT code projects the states on free atoms' orbitals, made orthogonal by Löwdin's method, and our own script averages over energy, so counts and shares are approximate.", "A shell's centre is the mean energy of the middle 80% of its filled states, over all its element's atoms, and its marks are the means around their 10% and 90% points. Its count includes its share of the bonds, so a formally empty shell has one too.", "What a shell has below the lowest energy that is counted, as in the 2s bands of N, O and F, is left out, so its count can be short.", "Energies are from the Fermi level, and states are counted down to −12 eV. A shell may have gaps between its marks, so its centre is a mean and needn't be a level. Weight in a distant band can pull a mark far out, and the centre too.", "Densities of states are of both spins, and are converged to about 5%, except beside narrow peaks and in dips. Those at the Fermi level are averaged over about 0.1 eV, so beside a steep edge they take in its tail.", "The rest of the states lies in shells that aren't named, such as most elements' outer s, or in no orbital, as between the atoms. Most metals' empty p shells aren't projected on, so their neighbours' counts and shares take in part of that weight.", "These states are calculated without spin–orbit coupling, which would split Ir 5d.", "The remaining notes are on the crystal's structure and ground state.", "Without a U, r²SCAN can turn an insulating oxide or halide with moments into a metal.", "r²SCAN can give a metal moments that are too large, or that the real one lacks, and can choose the wrong order."], "structure": {"cell": {"a": 8.73, "c": 4.241}, "sites": [["Rh", "1a", 0, 0, 0], ["Rh", "2d", "1/3", "2/3", 0.4941], ["Ir", "3e", 0.3499, 0, 0], ["Ir", "3f", 0.6839, 0, 0.5], ["O", "6g", 0.1029, 0.2232, 0.2374], ["O", "6g", 0.1117, 0.5756, 0.247], ["O", "6g", 0.2131, 0.4435, 0.7364]], "relaxed_in": "r²SCAN", "starting_structure": "a calculated one from the Alexandria database"}, "values": {"filled_shells": {"Rh 4d": {"electrons_per_atom": 7.1, "centre_eV": -3.22, "lower_mark_eV": -7.6, "upper_mark_eV": -0.6}, "Ir 5d": {"electrons_per_atom": 6.7, "centre_eV": -3.78, "lower_mark_eV": -8.0, "upper_mark_eV": -0.6}, "O 2p": {"electrons_per_atom": 4.8, "centre_eV": -5.1, "lower_mark_eV": -8.0, "upper_mark_eV": -1.4}}, "states_at_the_fermi_level_per_eV_per_atom": 0.48, "mean_states_per_eV_per_atom_in_ranges_from_the_fermi_level": {"−1.5 to 0 eV": 0.71, "−0.3 to 0 eV": 0.72, "0 to 0.3 eV": 0.48, "0 to 1.5 eV": 0.22}, "shares_at_the_fermi_level_percent": {"O 2p": 43, "Ir 5d": 38, "Rh 4d": 16, "the rest": 2}, "states_at_the_fermi_level_per_eV_per_atom_of_its_element": {"Rh 4d": 0.7, "Ir 5d": 0.82, "O 2p": 0.31}}, "ground_state": {"method": "r²SCAN", "program": "our DFT code", "energy_above_hull_meV_per_atom": 93, "magnetic_order": "ferromagnetic"}, "notes_on_the_results": {"notes": ["Within 1.5 eV of the Fermi level the density of states, per eV and atom and averaged over about 0.1 eV, is highest (0.81) at −1.20 eV. It stays above half of that from −2.33 to +0.42 eV, which reaches beyond those 1.5 eV. Unaveraged, it is under 0.002, as in a gap or a very light band, from about +1.08 to +1.43 eV.", "The remaining notes are on the crystal's structure and ground state.", "Spin–orbit coupling takes the ground state's largest spin moment from 0.24 to 0.13 μB."]}, "run_times": {"this_property": ["Our DFT code, r²SCAN single point with density of states (27 atoms, 225 k-points, 1,296-point k-mesh for the density of states, spin-polarised): 7.1 min on 16 vCPUs (Intel Xeon)."]}}